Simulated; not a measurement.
{"formula": "SrCaZnSi3", "space_group": "Fmmm", "property": "optical response and colour of a metal", "method": {"name": "r²SCAN", "program": "dft", "known_error": "In our tests on 21 metals, its reflectance near 633 nm missed the measured one by 4 percentage points in the median, but by 19 to 28 in copper, TiN and AuAl₂, and in an earlier test by 38 in VN."}, "notes": ["The spectrum is that of independent particles, without local fields or spin–orbit coupling. The free electrons' damping isn't calculated, but taken as 0.1 eV. The transitions between bands are smeared by 0.1 eV, and their lifetimes, which would smooth peaks and dips, are left out.", "A reflectance is a flat surface's at normal incidence, and the colour is that of its mirror reflection in daylight. They and ε are means over polarisations. The film is free-standing and has that mean ε, and the sunlight is AM1.5G. The sphere is far smaller than the wavelength, and a value for a range is a mean over photon energy. The dip is the lowest clear local minimum from 390 to 750 nm, and its place is only rough.", "The lowest plasmon is taken as the first energy at which ε₁ rises through zero with an ε₂ under 2, or under 5 if that zero is sharp. The strongest peak of energy loss can lie far higher. Over 8 eV ε₁ often grazes zero, so the plasmon can be many eV wide, and another zero could have counted. Its energy hasn't been tested against measurement."], "structure": {"cell": {"a": 8.189, "b": 9.114, "c": 14.128}, "sites": [["Sr", "8h", 0, 0.2459, 0], ["Ca", "8f", 0.25, 0.25, 0.25], ["Zn", "8i", 0, 0, 0.3328], ["Si", "8i", 0, 0, 0.1672], ["Si", "16n", 0.2498, 0, 0.4158]], "relaxed_in": "r²SCAN", "starting_structure": "a guess, made by putting other elements into another crystal's structure, and relaxing or resizing it with learned potentials"}, "values": {"unscreened_plasma_energy_of_free_electrons_eV": 3.42, "least_unscreened_plasma_energy_over_polarisations_eV": 2.26, "polarisation_of_plasmon_and_onset": "along a", "lowest_plasmon_eV": 13.39, "interband_onset_eV": null, "reflectance_percent": {"450 nm": 46, "550 nm": 30, "633 nm": 28, "650 nm": 28}, "permittivity_at_633_nm": {"ε1": 5.6, "ε2": 5.7}, "dip_in_reflectance": {"wavelength_nm": 610, "reflectance_percent": 27}, "interband_ε2": {"0.5 eV": 21, "0.75 eV": 19, "1 eV": 13, "1.25 eV": 12, "1.5 eV": 7.9, "2 eV": 5.3, "3 eV": 16, "5 eV": 8.0}, "colour_CIELAB": {"L*": 63, "a*": 2, "b*": -17, "C*": 17}, "sunlight_absorbed_by_an_opaque_piece_percent": 58, "daylight_through_a_10_nm_film_percent": 50, "width_of_hyperbolic_range_eV": 0.0, "absorption_of_a_small_sphere_in_water_um2_per_um3": {"400 to 700 nm": 10, "700 to 1350 nm": 11}, "mean_interband_ε2_from_800_to_2500_nm": 14}, "ground_state": {"method": "r²SCAN", "program": "dft", "energy_above_hull_meV_per_atom": 6, "magnetic_order": "none"}, "notes_on_the_results": {"notes": ["The free electrons' plasma energy is 3.42 eV (3.9 along a, 2.3 along b and 3.9 along c). The plasmon is given for light polarised along a, where the crystal conducts best. That polarisation's ε₁ first rises through zero at 1.44 eV, but with an ε₂ of 9.8 that is too damped to count as a plasmon. The lowest zero that is sharp, or has little loss, is the plasmon at 13.39 eV.", "Up to 8 eV, the mean ε₂ of the transitions between bands has a local peak of 19 at 2.8 eV. For light polarised along a, the ε₂ of the transitions between bands is already over 1 at 0.3 eV, the lowest energy that is looked at, so no onset is given. A clear window, in which it stays under 1 just above the plasmon, is looked for only where the plasmon lies under 5 eV.", "At 633 nm, depending on the polarisation, it reflects 26% along a, 27% along b and 30% along c, a contrast of 4 points.", "Between 0.5 and 5 eV, a small sphere of it in water absorbs with its most prominent peak at 1.52 eV, where its cross-section for each volume is 15 μm² per μm³ and ε is −0.92 + 8.0i for the polarisation that absorbs most. By 5 eV that cross-section has risen further, to 56. The sphere's plasmon needs ε₁ near −3.5 and a small ε₂.", "From 3.56 eV to 6.00 eV, ε₁ is negative for one polarisation and positive for another, and that is the widest of several such stretches. But to count as hyperbolic it has to be larger in size than ε₂ in both, and no such range is 0.05 eV wide. Within that stretch it comes nearest at 4.36 eV, where ε is −5.3 + 12i along a, 4.2 + 9.1i along b and −6.0 + 13i along c."]}, "run_times": {"this_property": ["r²SCAN single point with independent-particle optics (12 atoms, 243 k-points, 141 bands, k·p interpolation between the k-points): 2.0 min on 4 vCPUs (AMD EPYC)."]}}